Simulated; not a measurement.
{"material": "amorphous Si₃₅N₃₀C₂₀H₁₅ at 2.798 g/cm³", "family": "covalent amorphous films", "design": {"base": "Si", "second": "N", "second_percent": 30, "third": "C", "third_percent": 20, "fourth": "H", "fourth_percent": 15, "packing": 101}, "nominal_atomic_percent": {"C": 20.0, "H": 15.0, "N": 30.0, "Si": 35.0}, "method": "One cell of this glass, which learned potentials quenched from the melt and DFT then relaxed. One cell's values scatter about the glass's. Springs hindered gas molecules from forming while it was hot, and where there is Si they also hinder any O from bonding to C or H. The density is an input. So fast a quench leaves far more dangling bonds than a real film has, and the composition may really crystallise or unmix. VASP then calculated the cells in r²SCAN+rVV10 at one k-point, without spin. A cell counts as relaxed if no force is over 0.15 eV/Å. A learned potential proposes how the ions follow a strain or a field, and directions in which it slides are pinned. That can leave one cell's modulus a fifth too high. The moduli are Voigt's averages, an upper bound. Neighbours are counted within 0.4 Å of the sum of their covalent radii but not across four-membered rings, and their means are over the atoms other than hydrogen. The mean bond length averages each kind of bond's median, and leaves out bonds to hydrogen. The formation energy is from the elements' crystals and molecules, whose runs had their own cutoff and k-meshes, with no correction. The electrons' responses are plain r²SCAN's. The spectrum is of independent electrons on a finer mesh, with the empty bands raised by HSE06's shift. The index is at 633 nm, from ε∞ in a finite field, with that spectrum's dispersion. A defect's absorption can pull a cell's index below √ε∞.", "check_against_measurements": {"summary": "Against measurements on deposited films, at their measured densities, this method's mean error, and its root-mean-square error in a change, were: Young's modulus 15% high and 31% (9 cases, and 4 with no value); index 31% high and 76% (10 cases, and 7 with no value); dielectric constant κ 4% low and 23% (13 cases, and 1 with no value). Over amorphous materials of all sorts, they were 1% high and 2% for 50 bond lengths, and 1% high and 13% for 53 coordination numbers. The index did no better than predicting no change. No formation energy or thermal conductivity was compared.", "properties": {"Young's modulus": {"bar": "missed, with an error in a change of 31%, against a bar of 22% and 143% for predicting no change", "least_change_taken_as_resolved": "37%"}, "dielectric constant κ": {"bar": "missed, with an error in a change of 23%, against a bar of 15% and 40% for predicting no change", "least_change_taken_as_resolved": "27%"}, "mean bond length": {"bar": "missed, with an error in a change of 2.7% among films, against a bar of 2% and 22% for predicting no change", "least_change_taken_as_resolved": "4%"}, "mean coordination number": {"bar": "missed, with an error in a change of 13% (15% among films), against a bar of 10% and 69% for predicting no change", "least_change_taken_as_resolved": "17%"}}, "failed": {"refractive index": "an error in a change of 76%, against a bar of 3.5% and 18% for predicting no change"}}, "atoms_in_the_cell": {"C": 23, "H": 16, "N": 34, "Si": 39}, "density_g_per_cm3": 2.798, "youngs_modulus_gpa": 248.935, "mean_coordination": 3.542, "mean_bond_length_angstrom": 1.765, "formation_energy_ev_per_atom": -0.506, "pressure_gpa": -0.268, "static_dielectric_constant": 8.254, "refractive_index": 2.227, "bulk_modulus_gpa": 154.871, "shear_modulus_gpa": 101.02, "electronic_dielectric_constant": 4.694, "hse06_gap_between_levels_at_gamma_ev": 2.569, "failures": [], "structure_from_the_learned_potential": {"cubic_cell_side_angstrom": 10.342, "positions_angstrom": {"C": [[0.246, 4.803, 1.938], [3.728, 1.879, 3.921], [7.823, 4.059, 1.588], [2.651, 4.076, 0.393], [3.558, 8.422, 8.635], [7.388, 5.699, 9.549], [5.722, 7.701, 5.458], [8.407, 8.573, 7.494], [10.179, 3.292, 10.026], [1.596, 3.874, 3.852], [8.438, 3.343, 6.049], [7.693, 4.537, 9.094], [0.858, 8.535, 9.503], [2.939, 9.082, 2.196], [0.429, 3.87, 8.948], [2.47, 9.473, 0.855], [1.567, 4.011, 5.358], [6.566, 2.306, 3.913], [7.178, 6.926, 9.968], [10.22, 7.248, 9.489], [0.519, 4.69, 3.301], [0.817, 9.481, 0.422], [10.161, 4.533, 7.785]], "H": [[2.551, 4.28, 3.455], [3.901, 9.673, 2.45], [7.429, 6.541, 2.501], [8.182, 3.623, 2.514], [6.181, 9.077, 8.438], [6.754, 3.918, 1.599], [10.203, 5.158, 4.036], [9.574, 2.133, 3.24], [7.948, 5.139, 1.576], [9.51, 4.807, 1.863], [3.768, 2.722, 4.642], [1.773, 5.056, 5.601], [2.364, 3.46, 5.862], [7.467, 9.05, 7.242], [9.197, 9.32, 7.379], [9.791, 1.063, 9.195]], "N": [[3.899, 6.642, 3.561], [4.907, 5.687, 7.491], [7.472, 1.846, 10.209], [7.73, 5.995, 6.686], [5.96, 4.948, 4.874], [1.456, 1.838, 1.681], [0.916, 8.249, 4.22], [0.081, 6.936, 6.493], [7.748, 0.97, 7.731], [4.875, 4.188, 2.371], [8.513, 0.546, 5.078], [5.704, 0.45, 5.894], [8.448, 9.504, 10.229], [1.216, 9.481, 6.702], [8.437, 7.79, 4.545], [5.835, 3.014, 6.966], [3.311, 3.358, 8.044], [1.148, 0.691, 4.264], [5.001, 0.978, 8.8], [3.45, 9.391, 4.723], [5.262, 1.433, 1.443], [9.424, 9.836, 2.775], [2.847, 7.187, 6.082], [5.268, 3.686, 9.864], [0.15, 1.79, 6.622], [3.022, 1.104, 6.509], [6.475, 6.903, 2.632], [1.97, 6.865, 1.05], [4.486, 6.419, 0.849], [6.43, 9.717, 3.328], [5.52, 9.055, 0.589], [2.197, 5.939, 8.384], [9.575, 7.559, 1.877], [2.1, 0.802, 8.98]], "Si": [[1.872, 9.488, 8.295], [5.27, 5.535, 3.409], [3.507, 6.772, 7.63], [9.688, 8.233, 3.466], [3.312, 7.146, 2.046], [1.751, 0.708, 0.366], [0.495, 6.211, 8.018], [3.296, 1.661, 8.112], [6.759, 8.089, 4.072], [5.579, 10.147, 1.886], [8.393, 0.676, 9.34], [8.361, 4.572, 7.413], [8.355, 3.346, 10.334], [6.11, 1.337, 7.326], [8.732, 7.311, 6.237], [6.718, 3.425, 5.276], [2.49, 7.96, 10.11], [2.042, 9.462, 3.749], [6.834, 0.677, 4.512], [5.143, 2.516, 2.892], [1.131, 3.455, 0.976], [4.278, 4.576, 0.757], [4.925, 4.015, 8.067], [4.029, 7.764, 4.965], [8.504, 8.029, 9.271], [0.015, 3.514, 6.253], [8.772, 1.554, 6.46], [1.292, 7.931, 5.883], [5.752, 2.07, 10.218], [1.371, 0.73, 6.102], [9.568, 9.224, 1.194], [0.306, 6.548, 0.964], [6.073, 6.121, 6.197], [4.095, 0.56, 5.261], [2.242, 4.302, 9.053], [5.933, 7.332, 0.868], [1.988, 2.046, 3.312], [9.655, 0.789, 3.804], [5.009, 9.416, 9.22]]}}, "structure_relaxed_by_dft": {"cubic_cell_side_angstrom": 10.342, "positions_angstrom": {"C": [[0.31, 4.812, 1.947], [3.772, 1.928, 3.943], [7.847, 4.211, 1.577], [2.688, 3.924, 0.323], [3.564, 8.292, 8.72], [7.393, 5.743, 9.52], [5.657, 7.698, 5.387], [8.384, 8.595, 7.442], [10.185, 3.237, 10.039], [1.844, 4.043, 3.836], [8.419, 3.342, 6.007], [7.711, 4.571, 9.098], [0.718, 8.593, 9.532], [2.26, 8.726, 2.326], [0.395, 3.796, 8.928], [2.731, 9.14, 1.141], [1.562, 4.065, 5.338], [6.609, 2.31, 3.817], [7.194, 6.963, 9.954], [10.202, 7.276, 9.463], [1.131, 5.27, 3.163], [0.549, 9.532, 0.176], [10.104, 4.507, 7.789]], "H": [[2.919, 4.238, 3.743], [4.16, 10.056, 2.627], [7.295, 6.479, 2.413], [8.02, 3.675, 2.509], [6.193, 9.001, 8.368], [6.772, 4.288, 1.467], [0.432, 5.662, 3.918], [9.616, 2.211, 3.201], [8.245, 5.223, 1.599], [9.709, 4.484, 2.351], [3.836, 2.77, 4.662], [1.745, 5.088, 5.686], [2.299, 3.469, 5.902], [7.459, 9.1, 7.191], [9.206, 9.313, 7.332], [9.783, 1.066, 9.199]], "N": [[3.821, 6.655, 3.513], [4.854, 5.645, 7.403], [7.49, 1.917, 10.18], [7.671, 5.987, 6.648], [5.926, 4.948, 4.794], [1.568, 1.72, 1.696], [0.724, 8.405, 4.427], [0.026, 6.906, 6.515], [7.755, 0.985, 7.707], [4.882, 4.247, 2.274], [8.538, 0.579, 5.056], [5.719, 0.455, 5.829], [8.306, 9.533, 10.208], [1.252, 9.479, 6.87], [8.372, 7.754, 4.511], [5.86, 3.016, 6.891], [3.325, 3.278, 7.993], [1.13, 0.788, 4.347], [5.065, 0.956, 8.745], [3.384, 9.435, 4.662], [5.267, 1.49, 1.37], [9.45, 9.89, 2.754], [2.794, 7.242, 6.082], [5.287, 3.692, 9.757], [0.149, 1.815, 6.675], [3.042, 1.056, 6.554], [6.365, 6.902, 2.543], [1.932, 6.619, 0.899], [4.466, 6.405, 0.478], [6.526, 9.704, 3.271], [5.467, 9.066, 0.567], [2.158, 5.82, 8.286], [9.605, 7.598, 1.872], [2.325, 0.628, 9.16]], "Si": [[1.999, 9.346, 8.449], [5.193, 5.584, 3.348], [3.459, 6.715, 7.596], [9.631, 8.279, 3.483], [2.329, 6.747, 2.603], [1.914, 0.409, 0.533], [0.457, 6.172, 8.029], [3.355, 1.577, 8.171], [6.711, 8.11, 4.012], [5.407, 10.165, 1.935], [8.369, 0.717, 9.33], [8.302, 4.562, 7.386], [8.379, 3.403, 0.024], [6.123, 1.334, 7.263], [8.684, 7.297, 6.204], [6.708, 3.429, 5.195], [3.129, 7.558, 0.103], [1.878, 9.538, 3.834], [6.864, 0.661, 4.428], [5.156, 2.55, 2.809], [1.156, 3.393, 0.995], [4.269, 4.582, 0.641], [4.918, 3.986, 7.993], [3.956, 7.79, 4.907], [8.477, 8.064, 9.227], [10.338, 3.541, 6.213], [8.785, 1.565, 6.45], [1.219, 7.971, 5.986], [5.773, 2.098, 10.189], [1.372, 0.724, 6.207], [9.44, 9.232, 1.18], [0.214, 6.462, 0.879], [6.012, 6.117, 6.122], [4.085, 0.576, 5.234], [2.227, 4.19, 8.991], [5.863, 7.348, 0.784], [2.045, 2.135, 3.32], [9.67, 0.86, 3.784], [5.054, 9.374, 9.188]]}}, "run_times": ["melt and quenches on learned NEPs in LAMMPS, and an anneal on PET-MAD-S 1.6, 6 runs (111 to 115 atoms): 3,332 to 6,141 s each on 4 vCPUs (AMD EPYC, Intel Xeon).", "r²SCAN+rVV10 relaxation in VASP, 6 runs (111 to 115 atoms): 278 to 1,634 s each on 16 vCPUs (AMD EPYC).", "r²SCAN response to a field in VASP, 4 runs (111 to 115 atoms): 910 to 2,537 s each on 16 vCPUs (AMD EPYC).", "r²SCAN+rVV10 force constants in VASP, 4 runs (111 to 115 atoms): 465 to 769 s each on 16 vCPUs (AMD EPYC, Intel Xeon).", "r²SCAN+rVV10 elastic constants in VASP, 6 runs (111 to 115 atoms): 710 to 1,248 s each on 16 vCPUs (AMD EPYC).", "HSE06 levels in VASP, 4 runs (111 to 115 atoms): 107 to 136 s each on 16 vCPUs (AMD EPYC).", "r²SCAN optical spectrum in VASP, 4 runs (111 to 115 atoms): 243 to 466 s each on 16 vCPUs (AMD EPYC, Intel Xeon)."]}